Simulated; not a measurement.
{"material": "amorphous Sc₀.₆Hf₀.₄O₁.₇ on 4H-SiC", "family": "amorphous insulators on GaN and silicon carbide", "design": {"channel": "4H-SiC", "host": "Sc", "guest": "Hf", "share": 0.4, "nitrogen": 0}, "what": "one periodic stack of amorphous Sc₀.₆Hf₀.₄O₁.₇ and 4H-SiC(0001), with two interfaces", "formula": "Hf15Sc22C120H24O75Si120", "method": "Quenched from the melt with the learned potential PET-MAD, and partly relaxed in r²SCAN with the channel's inner planes held. The barriers use this stack's line-up, HSE06 edges for the channel, and dielectric-dependent PBE0 edges for the vibrating glass. The channel is two mirrored halves, whose backs are capped with hydrogen and face each other across a gap.", "check_against_measurements": {"summary": "Barriers for holes were compared with 18 photoemission values from three groups, mostly of simple oxides on GaN. A change of insulator within one group's values was 0.63 eV off, against 1.03 eV for predicting no change, but among the metal oxides alone it was hardly better than predicting no change. Barriers for electrons failed the same check (1.6 eV off, no better than no change), and oxynitrides, the interface's own dipole and the other properties are unchecked.", "properties": {"barrier for holes": {"bar": "missed, with an error in a change of 0.63 eV, where 0.5 was allowed and predicting no change gives 1.03", "least_change_taken_as_resolved": "0.65 eV"}}, "failed": {"barrier for electrons": "an error in a change of 1.63 eV, against a bar of 0.50 and 1.60 for predicting no change"}}, "known_limit": "Against 12 measured cases on GaN and SiC, ten of this method's conduction edges were within about 0.8 eV, as often high as low. MgO's was about 3 eV too low, and that of an oxide of Al and Ti 1.5 eV too high. So a change in the barrier for electrons between insulators was no better than predicting none.", "caveats": ["By our own rule, a cell is partly crystallised if its cations' strongest Bragg peak is over half a perfect crystal's. Glassy ones have 0.15 to 0.4 of it, and some lie between.", "The hybrid's gaps of these glasses can miss those of real films by about 2 eV either way. Silica's is 9.9 eV against a measured 8.9 (Afanas'ev and Stesmans, 2000), and MgO's barriers on GaN are 2.3 eV for holes and 0.1 for electrons, against a measured 1.2 and 2.8 (Supardan and colleagues, 2019)."], "quench_ps": 13.8, "partly_crystallised": false, "strongest_bragg_peak_of_the_cations": 0.348, "barriers_ev": {"electrons": 0.747, "holes": 2.219}, "r2scan_gap_at_one_k_point_ev": 2.819, "largest_force_left_ev_angstrom": 0.124, "structure_from_learned_potential": {"lattice_angstrom": [[9.228, 5.328, 0.0], [-9.228, 5.328, 0.0], [0.0, 0.0, 46.045]], "sites_fractional": [["Si", 0.0014, 0.4998, 0.5964], ["Si", 0.1696, 0.8337, 0.5941], ["Si", 0.0025, 0.0017, 0.5952], ["Si", 0.1678, 0.3354, 0.596], ["Si", 0.3362, 0.6689, 0.5955], ["Si", 0.335, 0.169, 0.5948], ["Si", 0.5042, 0.5016, 0.595], ["Si", 0.6692, 0.8326, 0.5954], ["Si", 0.502, 0.0019, 0.5959], ["Si", 0.669, 0.3336, 0.5955], ["Si", 0.8356, 0.6676, 0.5959], ["Si", 0.8368, 0.1695, 0.5954], ["C", 0.1687, 0.6661, 0.5817], ["C", 0.3356, 0.0021, 0.5814], ["C", 0.1675, 0.1689, 0.5818], ["C", 0.3358, 0.5012, 0.5825], ["C", 0.5028, 0.8345, 0.582], ["C", 0.5022, 0.3351, 0.5813], ["C", 0.6691, 0.6671, 0.5816], ["C", 0.835, 0.0009, 0.582], ["C", 0.6693, 0.1671, 0.582], ["C", 0.8358, 0.5016, 0.5822], ["C", 0.0018, 0.8345, 0.5818], ["C", 0.0024, 0.3344, 0.5817], ["Si", 0.1669, 0.6662, 0.5406], ["Si", 0.3339, 0.0005, 0.5405], ["Si", 0.1665, 0.1671, 0.5406], ["Si", 0.3335, 0.5001, 0.5408], ["Si", 0.5004, 0.8336, 0.5408], ["Si", 0.5004, 0.3338, 0.5405], ["Si", 0.667, 0.6665, 0.5405], ["Si", 0.8335, 0.0002, 0.5407], ["Si", 0.6671, 0.1667, 0.5408], ["Si", 0.8338, 0.5004, 0.541], ["Si", 0.0001, 0.8334, 0.5406], ["Si", 0.0003, 0.3334, 0.5407], ["C", 0.1667, 0.5, 0.5269], ["C", 0.3333, 0.8333, 0.5269], ["C", 0.1667, 1.0, 0.5269], ["C", 0.3333, 0.3333, 0.5269], ["C", 0.5, 0.6667, 0.5269], ["C", 0.5, 0.1667, 0.5269], ["C", 0.6667, 0.5, 0.5269], ["C", 0.8333, 0.8333, 0.5269], ["C", 0.6667, 1.0, 0.5269], ["C", 0.8333, 0.3333, 0.5269], ["C", 0.0, 0.6667, 0.5269], ["C", 0.0, 0.1667, 0.5269], ["Si", 0.1667, 0.5, 0.4858], ["Si", 0.3333, 0.8333, 0.4858], ["Si", 0.1667, 1.0, 0.4858], ["Si", 0.3333, 0.3333, 0.4858], ["Si", 0.5, 0.6667, 0.4858], ["Si", 0.5, 0.1667, 0.4858], ["Si", 0.6667, 0.5, 0.4858], ["Si", 0.8333, 0.8333, 0.4858], ["Si", 0.6667, 1.0, 0.4858], ["Si", 0.8333, 0.3333, 0.4858], ["Si", 0.0, 0.6667, 0.4858], ["Si", 0.0, 0.1667, 0.4858], ["C", 0.1667, 0.6667, 0.4721], ["C", 0.3333, 0.0, 0.4721], ["C", 0.1667, 0.1667, 0.4721], ["C", 0.3333, 0.5, 0.4721], ["C", 0.5, 0.8333, 0.4721], ["C", 0.5, 0.3333, 0.4721], ["C", 0.6667, 0.6667, 0.4721], ["C", 0.8333, 0.0, 0.4721], ["C", 0.6667, 0.1667, 0.4721], ["C", 0.8333, 0.5, 0.4721], ["C", 0.0, 0.8333, 0.4721], ["C", 0.0, 0.3333, 0.4721], ["Si", 0.1667, 0.6667, 0.4311], ["Si", 0.3333, 0.0, 0.4311], ["Si", 0.1667, 0.1667, 0.4311], ["Si", 0.3333, 0.5, 0.4311], ["Si", 0.5, 0.8333, 0.4311], ["Si", 0.5, 0.3333, 0.4311], ["Si", 0.6667, 0.6667, 0.4311], ["Si", 0.8333, 0.0, 0.4311], ["Si", 0.6667, 0.1667, 0.4311], ["Si", 0.8333, 0.5, 0.4311], ["Si", 0.0, 0.8333, 0.4311], ["Si", 0.0, 0.3333, 0.4311], ["C", 1.0, 0.5, 0.4176], ["C", 0.1667, 0.8333, 0.4176], ["C", 0.0, 0.0, 0.4176], ["C", 0.1667, 0.3333, 0.4176], ["C", 0.3333, 0.6667, 0.4176], ["C", 0.3333, 0.1667, 0.4176], ["C", 0.5, 0.5, 0.4176], ["C", 0.6667, 0.8333, 0.4176], ["C", 0.5, 1.0, 0.4176], ["C", 0.6667, 0.3333, 0.4176], ["C", 0.8333, 0.6667, 0.4176], ["C", 0.8333, 0.1667, 0.4176], ["Si", 1.0, 0.5, 0.3764], ["Si", 0.1667, 0.8333, 0.3764], ["Si", 0.0, 0.0, 0.3764], ["Si", 0.1667, 0.3333, 0.3764], ["Si", 0.3333, 0.6667, 0.3764], ["Si", 0.3333, 0.1667, 0.3764], ["Si", 0.5, 0.5, 0.3764], ["Si", 0.6667, 0.8333, 0.3764], ["Si", 0.5, 1.0, 0.3764], ["Si", 0.6667, 0.3333, 0.3764], ["Si", 0.8333, 0.6667, 0.3764], ["Si", 0.8333, 0.1667, 0.3764], ["C", 0.1667, 0.6667, 0.3627], ["C", 0.3333, 0.0, 0.3627], ["C", 0.1667, 0.1667, 0.3627], ["C", 0.3333, 0.5, 0.3627], ["C", 0.5, 0.8333, 0.3627], ["C", 0.5, 0.3333, 0.3627], ["C", 0.6667, 0.6667, 0.3627], ["C", 0.8333, 0.0, 0.3627], ["C", 0.6667, 0.1667, 0.3627], ["C", 0.8333, 0.5, 0.3627], ["C", 0.0, 0.8333, 0.3627], ["C", 0.0, 0.3333, 0.3627], ["H", 0.1667, 0.6667, 0.3395], ["H", 0.3333, 0.0, 0.3395], ["H", 0.1667, 0.1667, 0.3395], ["H", 0.3333, 0.5, 0.3395], ["H", 0.5, 0.8333, 0.3395], ["H", 0.5, 0.3333, 0.3395], ["H", 0.6667, 0.6667, 0.3395], ["H", 0.8333, 0.0, 0.3395], ["H", 0.6667, 0.1667, 0.3395], ["H", 0.8333, 0.5, 0.3395], ["H", 0.0, 0.8333, 0.3395], ["H", 0.0, 0.3333, 0.3395], ["Si", 0.9982, 0.4988, 0.9981], ["Si", 0.1675, 0.8343, 0.9995], ["Si", 0.9976, 0.0006, 0.9999], ["Si", 0.164, 0.3351, 0.0011], ["Si", 0.3337, 0.6694, 0.999], ["Si", 0.3312, 0.168, 0.0014], ["Si", 0.4995, 0.5023, 0.0007], ["Si", 0.667, 0.837, 0.999], ["Si", 0.4979, 0.0003, 0.9997], ["Si", 0.6684, 0.3377, 0.0006], ["Si", 0.831, 0.6693, 0.9995], ["Si", 0.8341, 0.1697, 0.9986], ["C", 0.1652, 0.6667, 0.0126], ["C", 0.3322, 0.0012, 0.0139], ["C", 0.1642, 0.1666, 0.0138], ["C", 0.3333, 0.5024, 0.0135], ["C", 0.5005, 0.8356, 0.0131], ["C", 0.4997, 0.3348, 0.0138], ["C", 0.6655, 0.6693, 0.0135], ["C", 0.8331, 0.0025, 0.0131], ["C", 0.6658, 0.1684, 0.0128], ["C", 0.8338, 0.5037, 0.0131], ["C", 0.9997, 0.8342, 0.0128], ["C", 0.9982, 0.3346, 0.0138], ["Si", 0.1662, 0.6664, 0.054], ["Si", 0.3331, 0.9999, 0.0548], ["Si", 0.1658, 0.1662, 0.0549], ["Si", 0.3334, 0.5009, 0.0546], ["Si", 0.5002, 0.8337, 0.0543], ["Si", 0.5001, 0.3336, 0.0549], ["Si", 0.6664, 0.6673, 0.0546], ["Si", 0.8333, 0.0007, 0.0543], ["Si", 0.6667, 0.1669, 0.0543], ["Si", 0.8338, 0.5008, 0.0544], ["Si", 0.9999, 0.8332, 0.0543], ["Si", 0.9994, 0.3336, 0.0545], ["C", 0.1667, 0.5, 0.0682], ["C", 0.3333, 0.8333, 0.0682], ["C", 0.1667, 1.0, 0.0682], ["C", 0.3333, 0.3333, 0.0682], ["C", 0.5, 0.6667, 0.0682], ["C", 0.5, 0.1667, 0.0682], ["C", 0.6667, 0.5, 0.0682], ["C", 0.8333, 0.8333, 0.0682], ["C", 0.6667, 1.0, 0.0682], ["C", 0.8333, 0.3333, 0.0682], ["C", 0.0, 0.6667, 0.0682], ["C", 0.0, 0.1667, 0.0682], ["Si", 0.1667, 0.5, 0.1094], ["Si", 0.3333, 0.8333, 0.1094], ["Si", 0.1667, 1.0, 0.1094], ["Si", 0.3333, 0.3333, 0.1094], ["Si", 0.5, 0.6667, 0.1094], ["Si", 0.5, 0.1667, 0.1094], ["Si", 0.6667, 0.5, 0.1094], ["Si", 0.8333, 0.8333, 0.1094], ["Si", 0.6667, 1.0, 0.1094], ["Si", 0.8333, 0.3333, 0.1094], ["Si", 0.0, 0.6667, 0.1094], ["Si", 0.0, 0.1667, 0.1094], ["C", 0.1667, 0.6667, 0.1231], ["C", 0.3333, 0.0, 0.1231], ["C", 0.1667, 0.1667, 0.1231], ["C", 0.3333, 0.5, 0.1231], ["C", 0.5, 0.8333, 0.1231], ["C", 0.5, 0.3333, 0.1231], ["C", 0.6667, 0.6667, 0.1231], ["C", 0.8333, 0.0, 0.1231], ["C", 0.6667, 0.1667, 0.1231], ["C", 0.8333, 0.5, 0.1231], ["C", 0.0, 0.8333, 0.1231], ["C", 0.0, 0.3333, 0.1231], ["Si", 0.1667, 0.6667, 0.1641], ["Si", 0.3333, 0.0, 0.1641], ["Si", 0.1667, 0.1667, 0.1641], ["Si", 0.3333, 0.5, 0.1641], ["Si", 0.5, 0.8333, 0.1641], ["Si", 0.5, 0.3333, 0.1641], ["Si", 0.6667, 0.6667, 0.1641], ["Si", 0.8333, 0.0, 0.1641], ["Si", 0.6667, 0.1667, 0.1641], ["Si", 0.8333, 0.5, 0.1641], ["Si", 0.0, 0.8333, 0.1641], ["Si", 0.0, 0.3333, 0.1641], ["C", 1.0, 0.5, 0.1776], ["C", 0.1667, 0.8333, 0.1776], ["C", 0.0, 0.0, 0.1776], ["C", 0.1667, 0.3333, 0.1776], ["C", 0.3333, 0.6667, 0.1776], ["C", 0.3333, 0.1667, 0.1776], ["C", 0.5, 0.5, 0.1776], ["C", 0.6667, 0.8333, 0.1776], ["C", 0.5, 1.0, 0.1776], ["C", 0.6667, 0.3333, 0.1776], ["C", 0.8333, 0.6667, 0.1776], ["C", 0.8333, 0.1667, 0.1776], ["Si", 1.0, 0.5, 0.2187], ["Si", 0.1667, 0.8333, 0.2187], ["Si", 0.0, 0.0, 0.2187], ["Si", 0.1667, 0.3333, 0.2187], ["Si", 0.3333, 0.6667, 0.2187], ["Si", 0.3333, 0.1667, 0.2187], ["Si", 0.5, 0.5, 0.2187], ["Si", 0.6667, 0.8333, 0.2187], ["Si", 0.5, 1.0, 0.2187], ["Si", 0.6667, 0.3333, 0.2187], ["Si", 0.8333, 0.6667, 0.2187], ["Si", 0.8333, 0.1667, 0.2187], ["C", 0.1667, 0.6667, 0.2324], ["C", 0.3333, 0.0, 0.2324], ["C", 0.1667, 0.1667, 0.2324], ["C", 0.3333, 0.5, 0.2324], ["C", 0.5, 0.8333, 0.2324], ["C", 0.5, 0.3333, 0.2324], ["C", 0.6667, 0.6667, 0.2324], ["C", 0.8333, 0.0, 0.2324], ["C", 0.6667, 0.1667, 0.2324], ["C", 0.8333, 0.5, 0.2324], ["C", 0.0, 0.8333, 0.2324], ["C", 0.0, 0.3333, 0.2324], ["H", 0.1667, 0.6667, 0.2557], ["H", 0.3333, 0.0, 0.2557], ["H", 0.1667, 0.1667, 0.2557], ["H", 0.3333, 0.5, 0.2557], ["H", 0.5, 0.8333, 0.2557], ["H", 0.5, 0.3333, 0.2557], ["H", 0.6667, 0.6667, 0.2557], ["H", 0.8333, 0.0, 0.2557], ["H", 0.6667, 0.1667, 0.2557], ["H", 0.8333, 0.5, 0.2557], ["H", 0.0, 0.8333, 0.2557], ["H", 0.0, 0.3333, 0.2557], ["O", 0.345, 0.3421, 0.6762], ["Sc", 0.503, 0.1718, 0.9413], ["O", 0.4911, 0.3437, 0.9182], ["O", 0.9074, 0.4099, 0.6966], ["O", 0.0448, 0.5769, 0.8591], ["Sc", 0.5117, 0.3279, 0.6552], ["O", 0.6865, 0.0505, 0.7865], ["O", 0.181, 0.8473, 0.9635], ["O", 0.6791, 0.8294, 0.6312], ["Sc", 0.2955, 0.1633, 0.88], ["O", 0.4815, 0.86, 0.9021], ["O", 0.3408, 0.6721, 0.6318], ["Sc", 0.9826, 0.3511, 0.6616], ["O", 0.6555, 0.4806, 0.6822], ["Hf", 0.7179, 0.2003, 0.8172], ["O", 0.6604, 0.1935, 0.9136], ["O", 0.5365, 0.1749, 0.7962], ["Hf", 0.9901, 0.9156, 0.8316], ["Hf", 0.3163, 0.3592, 0.9377], ["O", 0.0589, 0.731, 0.6893], ["O", 0.7183, 0.1143, 0.8567], ["O", 0.1896, 0.0012, 0.6757], ["Sc", 0.5355, 0.0753, 0.758], ["O", 0.0114, 0.8645, 0.7368], ["Hf", 0.0558, 0.5097, 0.8183], ["O", 0.9949, 0.8414, 0.9147], ["O", 0.1769, 0.4978, 0.6824], ["Sc", 0.3246, 0.8128, 0.9368], ["O", 0.3255, 0.2676, 0.7936], ["O", 0.7018, 0.38, 0.8317], ["O", 0.3247, 0.5155, 0.9119], ["O", 0.1931, 0.1776, 0.9157], ["Sc", 0.7287, 0.4015, 0.714], ["O", 0.1945, 0.119, 0.7263], ["Sc", 0.9302, 0.1289, 0.8705], ["O", 0.4998, 0.4928, 0.9645], ["O", 0.1703, 0.3353, 0.966], ["Sc", 0.0923, 0.5905, 0.7075], ["O", 0.4701, 0.8485, 0.7522], ["O", 0.8282, 0.9913, 0.9012], ["O", 0.1707, 0.8268, 0.6297], ["Sc", 0.5487, 0.8381, 0.712], ["O", 0.8468, 0.1718, 0.6316], ["Hf", 0.9817, 0.6742, 0.8913], ["O", 0.4485, 0.1322, 0.8565], ["Sc", 0.2903, 0.7741, 0.7721], ["O", 0.9904, 0.1522, 0.6815], ["Sc", 0.3388, 0.8458, 0.6548], ["Sc", 0.5016, 0.6883, 0.895], ["Hf", 0.8252, 0.8705, 0.9334], ["O", 0.1613, 0.6744, 0.9073], ["O", 0.8916, 0.7276, 0.8555], ["O", 0.1319, 0.395, 0.8444], ["Sc", 0.7653, 0.5876, 0.8233], ["O", 0.9839, 0.4829, 0.9631], ["O", 0.093, 0.0588, 0.8625], ["Hf", 0.8088, 0.0001, 0.6587], ["O", 0.3289, 0.1716, 0.965], ["O", 0.9981, 0.3211, 0.8988], ["Sc", 0.017, 0.8264, 0.6572], ["O", 0.2544, 0.6085, 0.8008], ["O", 0.9106, 0.3247, 0.8026], ["O", 0.0056, 0.0046, 0.6313], ["O", 0.8152, 0.671, 0.9636], ["O", 0.6668, 0.9903, 0.6852], ["Hf", 0.5484, 0.0573, 0.8837], ["Hf", 0.2037, 0.0968, 0.7692], ["O", 0.3387, 0.6814, 0.9638], ["O", 0.8351, 0.1764, 0.9634], ["O", 0.8759, 0.0125, 0.8268], ["O", 0.3349, 0.1811, 0.6301], ["O", 0.3804, 0.6233, 0.8602], ["O", 0.0021, 0.0864, 0.7663], ["O", 0.5527, 0.5143, 0.8189], ["Hf", 0.4781, 0.2937, 0.8232], ["O", 0.5947, 0.2058, 0.7263], ["Hf", 0.3444, 0.5167, 0.6613], ["O", 0.3106, 0.9783, 0.7572], ["Hf", 0.165, 0.5045, 0.8831], ["O", 0.9954, 0.9907, 0.9635], ["O", 0.4918, 0.9933, 0.6311], ["Sc", 0.6857, 0.6617, 0.663], ["O", 1.0, 0.488, 0.6313], ["Sc", 0.207, 0.925, 0.7142], ["O", 0.4831, 0.9985, 0.9639], ["O", 0.8295, 0.5056, 0.9114], ["Hf", 0.6744, 0.5129, 0.9356], ["Hf", 0.8052, 0.9556, 0.78], ["O", 0.6589, 0.3278, 0.6304], ["O", 0.8384, 0.6785, 0.6316], ["Sc", 0.3449, 0.4857, 0.8284], ["Sc", 0.1613, 0.9974, 0.9383], ["O", 0.5106, 0.5072, 0.6318], ["O", 0.1251, 0.9397, 0.8004], ["O", 0.7872, 0.5371, 0.7469], ["O", 0.1117, 0.6723, 0.749], ["O", 0.9581, 0.6196, 0.8037], ["O", 0.3462, 0.8331, 0.698], ["O", 0.6684, 0.3468, 0.964], ["O", 0.3572, 0.3281, 0.8538], ["O", 0.348, 0.0245, 0.9124], ["Sc", 0.1742, 0.167, 0.6601], ["Sc", 0.9672, 0.016, 0.7205], ["O", 0.5126, 0.6677, 0.684], ["O", 0.8266, 0.7758, 0.7944], ["O", 0.1711, 0.3419, 0.6324], ["O", 0.6812, 0.8454, 0.9636], ["Sc", 0.8739, 0.3259, 0.9345], ["Hf", 0.9397, 0.7028, 0.7647], ["O", 0.7549, 0.9092, 0.7383], ["O", 0.8514, 0.8506, 0.6798], ["O", 0.6729, 0.6771, 0.9128]]}, "structure_after_r2scan": {"lattice_angstrom": [[9.228, 5.328, 0.0], [-9.228, 5.328, 0.0], [0.0, 0.0, 46.045]], "sites_fractional": [["Si", 0.9995, 0.4993, 0.5959], ["Si", 0.1681, 0.8343, 0.5942], ["Si", 0.0002, 0.9992, 0.5948], ["Si", 0.1655, 0.3347, 0.5955], ["Si", 0.3338, 0.667, 0.5953], ["Si", 0.333, 0.1661, 0.5946], ["Si", 0.5014, 0.5007, 0.5947], ["Si", 0.6672, 0.8315, 0.5953], ["Si", 0.498, 0.998, 0.5962], ["Si", 0.6671, 0.3318, 0.5955], ["Si", 0.8338, 0.6656, 0.5958], ["Si", 0.8344, 0.1674, 0.595], ["C", 0.1673, 0.6664, 0.5818], ["C", 0.334, 0.0009, 0.5812], ["C", 0.1661, 0.1676, 0.5819], ["C", 0.3336, 0.5, 0.5822], ["C", 0.5008, 0.8325, 0.582], ["C", 0.5001, 0.3337, 0.5816], ["C", 0.6674, 0.6659, 0.5817], ["C", 0.8333, 0.9995, 0.5818], ["C", 0.6663, 0.1646, 0.5822], ["C", 0.8336, 0.4999, 0.582], ["C", 0.9999, 0.8327, 0.5816], ["C", 0.0002, 0.3334, 0.5815], ["Si", 0.1667, 0.6664, 0.5407], ["Si", 0.3337, 0.0003, 0.5405], ["Si", 0.1663, 0.1669, 0.5406], ["Si", 0.3332, 0.4999, 0.5407], ["Si", 0.5001, 0.8332, 0.5408], ["Si", 0.5001, 0.3335, 0.5406], ["Si", 0.6668, 0.6663, 0.5406], ["Si", 0.8331, 0.9999, 0.5406], ["Si", 0.6664, 0.166, 0.5409], ["Si", 0.8334, 0.5, 0.5409], ["Si", 0.9998, 0.833, 0.5405], ["Si", 0.9999, 0.3332, 0.5406], ["C", 0.1667, 0.5, 0.5269], ["C", 0.3333, 0.8333, 0.5269], ["C", 0.1667, 1.0, 0.5269], ["C", 0.3333, 0.3333, 0.5269], ["C", 0.5, 0.6667, 0.5269], ["C", 0.5, 0.1667, 0.5269], ["C", 0.6667, 0.5, 0.5269], ["C", 0.8333, 0.8333, 0.5269], ["C", 0.6667, 1.0, 0.5269], ["C", 0.8333, 0.3333, 0.5269], ["C", 0.0, 0.6667, 0.5269], ["C", 0.0, 0.1667, 0.5269], ["Si", 0.1667, 0.5, 0.4858], ["Si", 0.3333, 0.8333, 0.4858], ["Si", 0.1667, 1.0, 0.4858], ["Si", 0.3333, 0.3333, 0.4858], ["Si", 0.5, 0.6667, 0.4858], ["Si", 0.5, 0.1667, 0.4858], ["Si", 0.6667, 0.5, 0.4858], ["Si", 0.8333, 0.8333, 0.4858], ["Si", 0.6667, 1.0, 0.4858], ["Si", 0.8333, 0.3333, 0.4858], ["Si", 0.0, 0.6667, 0.4858], ["Si", 0.0, 0.1667, 0.4858], ["C", 0.1667, 0.6667, 0.4721], ["C", 0.3333, 0.0, 0.4721], ["C", 0.1667, 0.1667, 0.4721], ["C", 0.3333, 0.5, 0.4721], ["C", 0.5, 0.8333, 0.4721], ["C", 0.5, 0.3333, 0.4721], ["C", 0.6667, 0.6667, 0.4721], ["C", 0.8333, 0.0, 0.4721], ["C", 0.6667, 0.1667, 0.4721], ["C", 0.8333, 0.5, 0.4721], ["C", 0.0, 0.8333, 0.4721], ["C", 0.0, 0.3333, 0.4721], ["Si", 0.1667, 0.6667, 0.4311], ["Si", 0.3333, 0.0, 0.4311], ["Si", 0.1667, 0.1667, 0.4311], ["Si", 0.3333, 0.5, 0.4311], ["Si", 0.5, 0.8333, 0.4311], ["Si", 0.5, 0.3333, 0.4311], ["Si", 0.6667, 0.6667, 0.4311], ["Si", 0.8333, 0.0, 0.4311], ["Si", 0.6667, 0.1667, 0.4311], ["Si", 0.8333, 0.5, 0.4311], ["Si", 0.0, 0.8333, 0.4311], ["Si", 0.0, 0.3333, 0.4311], ["C", 1.0, 0.5, 0.4176], ["C", 0.1667, 0.8333, 0.4176], ["C", 0.0, 0.0, 0.4176], ["C", 0.1667, 0.3333, 0.4176], ["C", 0.3333, 0.6667, 0.4176], ["C", 0.3333, 0.1667, 0.4176], ["C", 0.5, 0.5, 0.4176], ["C", 0.6667, 0.8333, 0.4176], ["C", 0.5, 1.0, 0.4176], ["C", 0.6667, 0.3333, 0.4176], ["C", 0.8333, 0.6667, 0.4176], ["C", 0.8333, 0.1667, 0.4176], ["Si", 1.0, 0.5, 0.3764], ["Si", 0.1667, 0.8333, 0.3764], ["Si", 0.0, 0.0, 0.3764], ["Si", 0.1667, 0.3333, 0.3764], ["Si", 0.3333, 0.6667, 0.3764], ["Si", 0.3333, 0.1667, 0.3764], ["Si", 0.5, 0.5, 0.3764], ["Si", 0.6667, 0.8333, 0.3764], ["Si", 0.5, 1.0, 0.3764], ["Si", 0.6667, 0.3333, 0.3764], ["Si", 0.8333, 0.6667, 0.3764], ["Si", 0.8333, 0.1667, 0.3764], ["C", 0.1667, 0.6667, 0.3627], ["C", 0.3333, 0.0, 0.3627], ["C", 0.1667, 0.1667, 0.3627], ["C", 0.3333, 0.5, 0.3627], ["C", 0.5, 0.8333, 0.3627], ["C", 0.5, 0.3333, 0.3627], ["C", 0.6667, 0.6667, 0.3627], ["C", 0.8333, 0.0, 0.3627], ["C", 0.6667, 0.1667, 0.3627], ["C", 0.8333, 0.5, 0.3627], ["C", 0.0, 0.8333, 0.3627], ["C", 0.0, 0.3333, 0.3627], ["H", 0.1667, 0.6667, 0.3395], ["H", 0.3333, 0.0, 0.3395], ["H", 0.1667, 0.1667, 0.3395], ["H", 0.3333, 0.5, 0.3395], ["H", 0.5, 0.8333, 0.3395], ["H", 0.5, 0.3333, 0.3395], ["H", 0.6667, 0.6667, 0.3395], ["H", 0.8333, 0.0, 0.3395], ["H", 0.6667, 0.1667, 0.3395], ["H", 0.8333, 0.5, 0.3395], ["H", 0.0, 0.8333, 0.3395], ["H", 0.0, 0.3333, 0.3395], ["Si", 0.9985, 0.4972, 0.9983], ["Si", 0.1678, 0.8323, 0.9997], ["Si", 0.9982, 0.9987, 0.0], ["Si", 0.1643, 0.3333, 0.0011], ["Si", 0.3339, 0.6673, 0.9993], ["Si", 0.3316, 0.1662, 0.0015], ["Si", 0.4998, 0.5003, 0.0007], ["Si", 0.6673, 0.835, 0.9991], ["Si", 0.4981, 0.9981, 0.0], ["Si", 0.6684, 0.3355, 0.0009], ["Si", 0.8311, 0.6672, 0.9997], ["Si", 0.8343, 0.1677, 0.9989], ["C", 0.1655, 0.6651, 0.0127], ["C", 0.3325, 0.9997, 0.014], ["C", 0.1646, 0.1652, 0.0138], ["C", 0.3335, 0.5006, 0.0135], ["C", 0.5009, 0.8337, 0.0132], ["C", 0.4999, 0.3332, 0.0139], ["C", 0.6656, 0.6675, 0.0135], ["C", 0.8335, 0.0008, 0.0131], ["C", 0.666, 0.1666, 0.0129], ["C", 0.834, 0.502, 0.0131], ["C", 0.9999, 0.8324, 0.0128], ["C", 0.9988, 0.3332, 0.0138], ["Si", 0.1661, 0.666, 0.0541], ["Si", 0.3331, 0.9997, 0.0548], ["Si", 0.1657, 0.1659, 0.0548], ["Si", 0.3335, 0.5006, 0.0546], ["Si", 0.5003, 0.8334, 0.0543], ["Si", 0.5001, 0.3332, 0.0549], ["Si", 0.6663, 0.6669, 0.0545], ["Si", 0.8334, 0.0004, 0.0543], ["Si", 0.6666, 0.1665, 0.0543], ["Si", 0.8338, 0.5005, 0.0544], ["Si", 0.9999, 0.8328, 0.0543], ["Si", 0.9996, 0.3333, 0.0545], ["C", 0.1667, 0.5, 0.0682], ["C", 0.3333, 0.8333, 0.0682], ["C", 0.1667, 1.0, 0.0682], ["C", 0.3333, 0.3333, 0.0682], ["C", 0.5, 0.6667, 0.0682], ["C", 0.5, 0.1667, 0.0682], ["C", 0.6667, 0.5, 0.0682], ["C", 0.8333, 0.8333, 0.0682], ["C", 0.6667, 1.0, 0.0682], ["C", 0.8333, 0.3333, 0.0682], ["C", 0.0, 0.6667, 0.0682], ["C", 0.0, 0.1667, 0.0682], ["Si", 0.1667, 0.5, 0.1094], ["Si", 0.3333, 0.8333, 0.1094], ["Si", 0.1667, 1.0, 0.1094], ["Si", 0.3333, 0.3333, 0.1094], ["Si", 0.5, 0.6667, 0.1094], ["Si", 0.5, 0.1667, 0.1094], ["Si", 0.6667, 0.5, 0.1094], ["Si", 0.8333, 0.8333, 0.1094], ["Si", 0.6667, 1.0, 0.1094], ["Si", 0.8333, 0.3333, 0.1094], ["Si", 0.0, 0.6667, 0.1094], ["Si", 0.0, 0.1667, 0.1094], ["C", 0.1667, 0.6667, 0.1231], ["C", 0.3333, 0.0, 0.1231], ["C", 0.1667, 0.1667, 0.1231], ["C", 0.3333, 0.5, 0.1231], ["C", 0.5, 0.8333, 0.1231], ["C", 0.5, 0.3333, 0.1231], ["C", 0.6667, 0.6667, 0.1231], ["C", 0.8333, 0.0, 0.1231], ["C", 0.6667, 0.1667, 0.1231], ["C", 0.8333, 0.5, 0.1231], ["C", 0.0, 0.8333, 0.1231], ["C", 0.0, 0.3333, 0.1231], ["Si", 0.1667, 0.6667, 0.1641], ["Si", 0.3333, 0.0, 0.1641], ["Si", 0.1667, 0.1667, 0.1641], ["Si", 0.3333, 0.5, 0.1641], ["Si", 0.5, 0.8333, 0.1641], ["Si", 0.5, 0.3333, 0.1641], ["Si", 0.6667, 0.6667, 0.1641], ["Si", 0.8333, 0.0, 0.1641], ["Si", 0.6667, 0.1667, 0.1641], ["Si", 0.8333, 0.5, 0.1641], ["Si", 0.0, 0.8333, 0.1641], ["Si", 0.0, 0.3333, 0.1641], ["C", 1.0, 0.5, 0.1776], ["C", 0.1667, 0.8333, 0.1776], ["C", 0.0, 0.0, 0.1776], ["C", 0.1667, 0.3333, 0.1776], ["C", 0.3333, 0.6667, 0.1776], ["C", 0.3333, 0.1667, 0.1776], ["C", 0.5, 0.5, 0.1776], ["C", 0.6667, 0.8333, 0.1776], ["C", 0.5, 1.0, 0.1776], ["C", 0.6667, 0.3333, 0.1776], ["C", 0.8333, 0.6667, 0.1776], ["C", 0.8333, 0.1667, 0.1776], ["Si", 1.0, 0.5, 0.2187], ["Si", 0.1667, 0.8333, 0.2187], ["Si", 0.0, 0.0, 0.2187], ["Si", 0.1667, 0.3333, 0.2187], ["Si", 0.3333, 0.6667, 0.2187], ["Si", 0.3333, 0.1667, 0.2187], ["Si", 0.5, 0.5, 0.2187], ["Si", 0.6667, 0.8333, 0.2187], ["Si", 0.5, 1.0, 0.2187], ["Si", 0.6667, 0.3333, 0.2187], ["Si", 0.8333, 0.6667, 0.2187], ["Si", 0.8333, 0.1667, 0.2187], ["C", 0.1667, 0.6667, 0.2324], ["C", 0.3333, 0.0, 0.2324], ["C", 0.1667, 0.1667, 0.2324], ["C", 0.3333, 0.5, 0.2324], ["C", 0.5, 0.8333, 0.2324], ["C", 0.5, 0.3333, 0.2324], ["C", 0.6667, 0.6667, 0.2324], ["C", 0.8333, 0.0, 0.2324], ["C", 0.6667, 0.1667, 0.2324], ["C", 0.8333, 0.5, 0.2324], ["C", 0.0, 0.8333, 0.2324], ["C", 0.0, 0.3333, 0.2324], ["H", 0.1667, 0.6667, 0.2557], ["H", 0.3333, 0.0, 0.2557], ["H", 0.1667, 0.1667, 0.2557], ["H", 0.3333, 0.5, 0.2557], ["H", 0.5, 0.8333, 0.2557], ["H", 0.5, 0.3333, 0.2557], ["H", 0.6667, 0.6667, 0.2557], ["H", 0.8333, 0.0, 0.2557], ["H", 0.6667, 0.1667, 0.2557], ["H", 0.8333, 0.5, 0.2557], ["H", 0.0, 0.8333, 0.2557], ["H", 0.0, 0.3333, 0.2557], ["O", 0.3376, 0.3383, 0.6756], ["Sc", 0.5049, 0.1667, 0.9416], ["O", 0.4925, 0.337, 0.9183], ["O", 0.8868, 0.3954, 0.6924], ["O", 0.0506, 0.5694, 0.8588], ["Sc", 0.5069, 0.3295, 0.6538], ["O", 0.7027, 0.0444, 0.7853], ["O", 0.1817, 0.8437, 0.9637], ["O", 0.6772, 0.8286, 0.6311], ["Sc", 0.3046, 0.1583, 0.8813], ["O", 0.4856, 0.8541, 0.9029], ["O", 0.334, 0.6643, 0.6317], ["Sc", 0.9793, 0.3477, 0.6595], ["O", 0.645, 0.478, 0.682], ["Hf", 0.7306, 0.1867, 0.8174], ["O", 0.6641, 0.188, 0.9142], ["O", 0.5444, 0.1576, 0.7981], ["Hf", 0.9956, 0.9085, 0.8321], ["Hf", 0.3172, 0.3529, 0.9383], ["O", 0.1033, 0.7395, 0.6857], ["O", 0.728, 0.1056, 0.8576], ["O", 0.1439, 0.9976, 0.6815], ["Sc", 0.546, 0.066, 0.7592], ["O", 0.0359, 0.8644, 0.7365], ["Hf", 0.0644, 0.4981, 0.8186], ["O", 0.9968, 0.8327, 0.9148], ["O", 0.1689, 0.4993, 0.6837], ["Sc", 0.3262, 0.8092, 0.9374], ["O", 0.3332, 0.2521, 0.7962], ["O", 0.7144, 0.3697, 0.831], ["O", 0.3275, 0.51, 0.9125], ["O", 0.1945, 0.1729, 0.9155], ["Sc", 0.7168, 0.3893, 0.7117], ["O", 0.2304, 0.123, 0.7288], ["Sc", 0.9403, 0.1254, 0.8717], ["O", 0.5009, 0.489, 0.9645], ["O", 0.1705, 0.3318, 0.9659], ["Sc", 0.0584, 0.5694, 0.7087], ["O", 0.4863, 0.8403, 0.7519], ["O", 0.8355, 0.9861, 0.9016], ["O", 0.17, 0.8355, 0.6299], ["Sc", 0.5592, 0.8446, 0.7104], ["O", 0.8456, 0.1683, 0.6311], ["Hf", 0.9852, 0.6664, 0.8915], ["O", 0.4556, 0.1229, 0.8579], ["Sc", 0.3061, 0.762, 0.7719], ["O", 0.9946, 0.1539, 0.6807], ["Sc", 0.3286, 0.8316, 0.6555], ["Sc", 0.5045, 0.6813, 0.8956], ["Hf", 0.8268, 0.8629, 0.9342], ["O", 0.1645, 0.6685, 0.9073], ["O", 0.8971, 0.718, 0.8548], ["O", 0.1388, 0.3836, 0.8455], ["Sc", 0.7753, 0.578, 0.8222], ["O", 0.9854, 0.4814, 0.9633], ["O", 0.1026, 0.0509, 0.8625], ["Hf", 0.8135, 0.9988, 0.6583], ["O", 0.3297, 0.1688, 0.965], ["O", 0.0027, 0.316, 0.8992], ["Sc", 0.0126, 0.8176, 0.6581], ["O", 0.2626, 0.5968, 0.8014], ["O", 0.9231, 0.3118, 0.8031], ["O", 0.0023, 0.9994, 0.6309], ["O", 0.8156, 0.6672, 0.9636], ["O", 0.6828, 0.0018, 0.6856], ["Hf", 0.5578, 0.0505, 0.8844], ["Hf", 0.2159, 0.0855, 0.7706], ["O", 0.3389, 0.6773, 0.964], ["O", 0.8353, 0.1729, 0.9637], ["O", 0.8819, 0.0025, 0.8259], ["O", 0.3305, 0.1726, 0.6303], ["O", 0.3869, 0.6148, 0.8604], ["O", 0.0191, 0.0798, 0.7656], ["O", 0.562, 0.5025, 0.8189], ["Hf", 0.4906, 0.2827, 0.8247], ["O", 0.5937, 0.2039, 0.7293], ["Hf", 0.3345, 0.5126, 0.662], ["O", 0.322, 0.9639, 0.7595], ["Hf", 0.1698, 0.4983, 0.8835], ["O", 0.9973, 0.987, 0.9636], ["O", 0.48, 0.9809, 0.6313], ["Sc", 0.6783, 0.6604, 0.6616], ["O", 0.999, 0.4903, 0.6308], ["Sc", 0.2339, 0.9324, 0.7143], ["O", 0.4841, 0.995, 0.9643], ["O", 0.8323, 0.5, 0.9117], ["Hf", 0.676, 0.5068, 0.9358], ["Hf", 0.8193, 0.9471, 0.7774], ["O", 0.6567, 0.3269, 0.6304], ["O", 0.8352, 0.6747, 0.6316], ["Sc", 0.354, 0.4737, 0.8291], ["Sc", 0.1619, 0.9919, 0.9384], ["O", 0.5037, 0.5048, 0.6316], ["O", 0.1219, 0.9168, 0.8002], ["O", 0.8425, 0.5451, 0.7389], ["O", 0.1323, 0.6704, 0.7481], ["O", 0.9616, 0.5994, 0.8019], ["O", 0.3856, 0.8799, 0.6971], ["O", 0.6684, 0.3426, 0.9643], ["O", 0.3702, 0.3229, 0.8549], ["O", 0.3492, 0.0181, 0.9132], ["Sc", 0.1691, 0.1646, 0.6579], ["Sc", 0.9967, 0.0152, 0.7179], ["O", 0.5066, 0.6695, 0.683], ["O", 0.8316, 0.7606, 0.7918], ["O", 0.1673, 0.3422, 0.6321], ["O", 0.682, 0.8416, 0.9637], ["Sc", 0.8774, 0.3227, 0.935], ["Hf", 0.9617, 0.7024, 0.7643], ["O", 0.7774, 0.9101, 0.7359], ["O", 0.8454, 0.8405, 0.6792], ["O", 0.6749, 0.6709, 0.9131]]}, "definitions": "The barrier for holes is the channel's valence edge less the insulator's, and that for electrons is the insulator's conduction edge less the channel's. By our own rule, the glass's valence edge passes over one filled level for every 20 anions, which in oxides usually puts it 0.2 to 0.7 eV under the highest, and with nitrogen can put it further. Its conduction edge passes over up to as many empty levels that are spread over fewer than ten atoms.", "run_times": ["r²SCAN and HSE06 on the channel's crystal (8 atoms): 8 s on 16 vCPUs (Intel Xeon).", "melt, quench and vibrations of the glass with PET-MAD, 6 runs (108 atoms): 1,511 to 1,806 s each on 4 vCPUs (AMD EPYC).", "r²SCAN relaxation of the glass in the DFT code, 6 runs (108 atoms): 99 to 429 s each on 16 vCPUs (AMD EPYC).", "levels of the glass in the DFT code, once with HSE06 and twice with dielectric-dependent PBE0, 6 runs (108 atoms): 391 to 631 s each on 16 vCPUs (AMD EPYC).", "melt and quench of the insulator on the channel with PET-MAD, 10 runs (280 atoms): 1,026 to 1,794 s each on 16 vCPUs (AMD EPYC, Intel Xeon).", "r²SCAN relaxation of the stack in the DFT code, 10 runs (376 atoms): 230 to 771 s each on 16 vCPUs (AMD EPYC, Intel Xeon)."]}